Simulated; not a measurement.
{"material": "amorphous C₇₅H₁₅Si₁₀ at 2.399 g/cm³", "family": "covalent amorphous films", "design": {"base": "C", "second": "H", "second_percent": 15, "third": "Si", "third_percent": 10, "fourth": null, "fourth_percent": 0, "packing": 83}, "nominal_atomic_percent": {"C": 75.0, "H": 15.0, "Si": 10.0}, "method": "One cell of this glass, which learned potentials quenched from the melt and DFT then relaxed. One cell's values scatter about the glass's. Springs hindered gas molecules from forming while it was hot, and where there is Si they also hinder any O from bonding to C or H. The density is an input. So fast a quench leaves far more dangling bonds than a real film has, and the composition may really crystallise or unmix. VASP then calculated the cells in r²SCAN+rVV10 at one k-point, without spin. A cell counts as relaxed if no force is over 0.15 eV/Å. A learned potential proposes how the ions follow a strain or a field, and directions in which it slides are pinned. That can leave one cell's modulus a fifth too high. The moduli are Voigt's averages, an upper bound. Neighbours are counted within 0.4 Å of the sum of their covalent radii but not across four-membered rings, and their means are over the atoms other than hydrogen. The mean bond length averages each kind of bond's median, and leaves out bonds to hydrogen. The formation energy is from the elements' crystals and molecules, whose runs had their own cutoff and k-meshes, with no correction. The electrons' responses are plain r²SCAN's. The spectrum is of independent electrons on a finer mesh, with the empty bands raised by HSE06's shift. The index is at 633 nm, from ε∞ in a finite field, with that spectrum's dispersion. A defect's absorption can pull a cell's index below √ε∞.", "check_against_measurements": {"summary": "Against measurements on deposited films, at their measured densities, this method's mean error, and its root-mean-square error in a change, were: Young's modulus 15% high and 31% (9 cases, and 4 with no value); index 31% high and 76% (10 cases, and 7 with no value); dielectric constant κ 4% low and 23% (13 cases, and 1 with no value). Over amorphous materials of all sorts, they were 1% high and 2% for 50 bond lengths, and 1% high and 13% for 53 coordination numbers. The index did no better than predicting no change. No formation energy or thermal conductivity was compared.", "properties": {"Young's modulus": {"bar": "missed, with an error in a change of 31%, against a bar of 22% and 143% for predicting no change", "least_change_taken_as_resolved": "37%"}, "dielectric constant κ": {"bar": "missed, with an error in a change of 23%, against a bar of 15% and 40% for predicting no change", "least_change_taken_as_resolved": "27%"}, "mean bond length": {"bar": "missed, with an error in a change of 2.7% among films, against a bar of 2% and 22% for predicting no change", "least_change_taken_as_resolved": "4%"}, "mean coordination number": {"bar": "missed, with an error in a change of 13% (15% among films), against a bar of 10% and 69% for predicting no change", "least_change_taken_as_resolved": "17%"}}, "failed": {"refractive index": "an error in a change of 76%, against a bar of 3.5% and 18% for predicting no change"}}, "atoms_in_the_cell": {"C": 82, "H": 16, "Si": 11}, "density_g_per_cm3": 2.399, "youngs_modulus_gpa": 251.045, "mean_coordination": 3.441, "mean_bond_length_angstrom": 1.588, "formation_energy_ev_per_atom": 0.419, "pressure_gpa": 3.913, "bulk_modulus_gpa": 166.036, "shear_modulus_gpa": 100.579, "hse06_gap_between_levels_at_gamma_ev": 0.354, "failures": ["It gave no response to a field. Its gap in r²SCAN is under 0.25 eV, which is too narrow for a finite field."], "structure_from_the_learned_potential": {"cubic_cell_side_angstrom": 9.679, "positions_angstrom": {"C": [[9.051, 4.524, 7.589], [5.562, 9.264, 4.875], [8.282, 6.086, 9.15], [6.791, 3.69, 3.694], [0.385, 3.334, 5.005], [2.815, 1.23, 0.142], [3.543, 3.916, 7.076], [5.236, 2.46, 8.756], [0.081, 4.104, 2.778], [6.715, 4.193, 5.203], [5.973, 3.312, 7.751], [3.887, 2.763, 1.067], [0.987, 8.593, 4.276], [4.259, 4.929, 0.021], [9.453, 3.03, 3.747], [4.52, 6.453, 4.545], [2.196, 6.592, 0.536], [7.224, 1.455, 2.072], [7.72, 0.109, 6.721], [4.291, 5.212, 5.281], [1.175, 4.949, 3.404], [6.453, 4.577, 8.348], [4.916, 3.732, 6.827], [4.09, 3.41, 9.446], [2.888, 3.402, 8.383], [0.341, 0.16, 6.063], [5.138, 2.783, 1.89], [2.62, 1.834, 8.429], [0.601, 7.67, 3.257], [1.631, 0.22, 6.67], [0.835, 6.883, 0.346], [6.161, 1.936, 1.343], [1.822, 7.98, 5.245], [0.042, 8.06, 0.797], [1.733, 6.64, 4.963], [5.333, 4.406, 5.679], [7.998, 0.391, 1.588], [5.173, 5.145, 2.53], [1.21, 4.426, 4.818], [3.171, 4.867, 6.087], [7.033, 0.739, 9.086], [2.592, 2.096, 1.363], [8.739, 9.389, 2.558], [9.1, 0.269, 7.176], [4.665, 7.599, 9.58], [4.349, 9.223, 7.87], [2.484, 1.343, 2.696], [7.897, 4.705, 8.672], [8.595, 5.662, 6.527], [3.139, 9.662, 2.729], [3.093, 9.51, 0.334], [9.549, 8.309, 2.178], [1.523, 1.174, 7.681], [5.456, 5.461, 8.825], [5.566, 3.776, 2.805], [0.589, 4.927, 8.53], [6.126, 7.53, 7.518], [5.532, 6.362, 3.401], [2.922, 8.867, 1.578], [3.016, 7.375, 1.558], [5.376, 7.561, 2.397], [1.846, 5.385, 5.753], [1.065, 6.429, 3.706], [5.759, 8.942, 7.657], [8.993, 8.794, 9.504], [2.449, 8.764, 6.284], [3.646, 8.423, 6.81], [5.431, 6.844, 8.659], [1.945, 4.556, 8.808], [4.475, 7.025, 1.265], [0.082, 1.521, 7.835], [7.997, 0.044, 0.231], [2.748, 5.448, 9.562], [9.251, 8.599, 8.041], [7.578, 5.369, 5.49], [4.66, 5.542, 1.334], [0.075, 5.998, 9.273], [6.784, 0.21, 7.71], [3.972, 8.746, 9.205], [8.578, 0.215, 3.959], [0.11, 9.589, 4.735], [6.123, 1.643, 9.636]], "H": [[7.773, 6.448, 0.36], [2.13, 4.776, 2.873], [3.59, 6.884, 4.171], [0.205, 3.827, 1.729], [1.291, 5.496, 6.678], [1.748, 2.772, 1.22], [7.5, 4.838, 1.412], [4.478, 2.021, 4.358], [2.838, 1.997, 3.487], [9.428, 6.131, 5.998], [9.47, 1.8, 8.85], [6.357, 7.793, 1.961], [8.095, 3.954, 9.456], [1.422, 1.177, 2.889], [0.571, 8.178, 7.907], [2.755, 7.0, 2.542]], "Si": [[8.005, 7.153, 7.634], [9.241, 2.902, 6.645], [6.998, 2.585, 6.256], [5.186, 1.343, 5.451], [4.213, 1.366, 7.548], [8.025, 4.905, 2.779], [5.024, 7.687, 5.898], [7.881, 2.077, 3.624], [4.723, 9.079, 3.291], [7.337, 6.625, 4.166], [7.378, 8.951, 5.021]]}}, "structure_relaxed_by_dft": {"cubic_cell_side_angstrom": 9.679, "positions_angstrom": {"C": [[9.035, 4.521, 7.572], [5.537, 9.298, 4.859], [8.283, 6.099, 9.117], [6.8, 3.691, 3.646], [0.441, 3.328, 5.063], [2.98, 1.336, 0.237], [3.547, 3.887, 7.056], [5.24, 2.448, 8.75], [0.08, 4.12, 2.841], [6.716, 4.147, 5.186], [5.975, 3.277, 7.739], [3.824, 2.613, 0.987], [1.047, 8.634, 4.256], [4.241, 4.911, 0.009], [9.475, 3.047, 3.838], [4.502, 6.425, 4.502], [2.198, 6.583, 0.513], [7.214, 1.425, 2.102], [7.728, 0.215, 6.693], [4.284, 5.169, 5.228], [1.203, 4.968, 3.437], [6.441, 4.57, 8.319], [4.907, 3.702, 6.807], [4.082, 3.406, 9.422], [2.892, 3.396, 8.357], [0.375, 0.208, 6.066], [5.099, 2.732, 1.87], [2.647, 1.83, 8.451], [0.639, 7.695, 3.261], [1.655, 0.243, 6.689], [0.836, 6.879, 0.328], [6.143, 1.894, 1.363], [1.864, 8.016, 5.252], [0.062, 8.068, 0.785], [1.733, 6.672, 5.004], [5.332, 4.382, 5.653], [8.017, 0.399, 1.59], [5.157, 5.13, 2.494], [1.252, 4.447, 4.871], [3.173, 4.849, 6.057], [7.039, 0.742, 9.091], [2.475, 2.128, 1.418], [8.78, 9.407, 2.558], [9.113, 0.279, 7.176], [4.683, 7.601, 9.558], [4.377, 9.231, 7.88], [2.385, 1.343, 2.733], [7.893, 4.71, 8.638], [8.592, 5.64, 6.501], [3.076, 9.654, 2.752], [3.184, 9.549, 0.373], [9.592, 8.326, 2.172], [1.542, 1.17, 7.726], [5.464, 5.447, 8.815], [5.529, 3.756, 2.755], [0.584, 4.912, 8.52], [6.137, 7.518, 7.476], [5.521, 6.352, 3.37], [2.915, 8.881, 1.553], [3.017, 7.366, 1.523], [5.362, 7.564, 2.38], [1.855, 5.43, 5.812], [1.074, 6.445, 3.75], [5.805, 8.947, 7.657], [9.007, 8.801, 9.492], [2.486, 8.806, 6.285], [3.674, 8.445, 6.811], [5.461, 6.847, 8.65], [1.943, 4.538, 8.79], [4.473, 7.026, 1.244], [0.094, 1.513, 7.876], [8.015, 0.055, 0.228], [2.742, 5.434, 9.547], [9.242, 8.596, 8.023], [7.532, 5.364, 5.517], [4.66, 5.543, 1.297], [0.074, 5.989, 9.262], [6.814, 0.214, 7.726], [4.008, 8.772, 9.206], [8.62, 0.211, 3.956], [0.153, 9.609, 4.734], [6.129, 1.644, 9.647]], "H": [[7.773, 6.475, 0.321], [2.143, 4.779, 2.879], [3.564, 6.824, 4.115], [0.233, 3.78, 1.81], [1.333, 5.552, 6.755], [1.61, 2.767, 1.245], [7.581, 4.96, 1.394], [4.355, 2.055, 4.41], [2.705, 1.967, 3.569], [9.425, 6.076, 5.936], [9.497, 1.753, 8.908], [6.344, 7.836, 1.957], [8.075, 3.956, 9.433], [1.319, 1.141, 2.891], [0.559, 8.16, 7.889], [2.743, 7.001, 2.51]], "Si": [[8.01, 7.162, 7.599], [9.248, 2.888, 6.673], [7.004, 2.516, 6.23], [5.113, 1.352, 5.458], [4.224, 1.355, 7.583], [8.024, 4.906, 2.786], [5.015, 7.66, 5.871], [7.877, 2.061, 3.669], [4.677, 9.068, 3.295], [7.308, 6.619, 4.178], [7.364, 9.007, 5.023]]}}, "run_times": ["melt and quenches on learned NEPs in LAMMPS, and an anneal on PET-MAD-S 1.6, 6 runs (109 to 115 atoms): 5,068 to 5,849 s each on 4 vCPUs (AMD EPYC).", "r²SCAN+rVV10 relaxation in VASP, 4 runs (109 to 114 atoms): 262 to 592 s each on 16 vCPUs (AMD EPYC, Intel Xeon).", "a step, with no result, 2 runs: 43 to 108 s each on 16 vCPUs (AMD EPYC).", "r²SCAN+rVV10 elastic constants in VASP, 4 runs (109 to 114 atoms): 583 to 814 s each on 16 vCPUs (AMD EPYC, Intel Xeon).", "HSE06 levels in VASP, 2 runs (109 atoms): 74 to 156 s each on 16 vCPUs (AMD EPYC, Intel Xeon).", "r²SCAN optical spectrum in VASP, 2 runs (109 atoms): 212 to 310 s each on 16 vCPUs (AMD EPYC)."]}